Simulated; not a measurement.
{"series": "HfO2 with n uncompensated anion vacancies, in a cell of 32 formula units, as a (001) film at 0% strain", "what_changes": "the number n", "about": "These values are gathered from the members' own records, and the series may have further members that aren't given here. A pair of members is compared in the methods that have both. The methods disagree on it if two put it in opposite orders, each by more than any stated margin, and it's otherwise too close to tell if one is within that margin. Signs are counted likewise. A percentage is null where the mean size is within the margin. Agreement between methods doesn't show that they're right.", "quantities": [{"quantity": "the monoclinic (P2₁/c) phase's energy over that of the polar phase in the film's named orientation, in meV per formula unit", "methods_and_checks": ["DFT, from structures that the learned potential PET-MAD proposed. Each semilocal functional has its own relaxations, and any other method is a single point on those of r²SCAN+rVV10. A film is a bulk cell, strained from its own composition's stress-free polar phase. This phase takes its lowest orientation on that plane in r²SCAN+rVV10, while the polar one that it's set against isn't turned. The other methods mostly keep that orientation, which needn't be their lowest. The nearest checks against measurements follow, for r²SCAN+rVV10. The tetragonal phase's energy over the monoclinic's at 0 K, against the heats of that change in hot HfO2 and ZrO2: 28% too high on 2 values (mark 30%); the change is 98% off. This missed our marks. Whether the dopants with which one lab found a high remanent polarisation (Y, La, Sr, Ba, Nd, Sm and Er) favour polar over monoclinic HfO2, at 6.25%, more than those with a low one (Al, Ga, In, Mg, Co and Ni): 42 of 42 pairs go the right way. This met our marks. The order within either group wasn't tested. Which way HfO2's phases move with more Y, Sr, Ba, Mg or Ce, against experiment: 5 of 6 go the right way. This met our marks. The wrong one is Mg's."], "members": [{"member": "n = 0 (Hf32O64)", "r²SCAN+rVV10": -38.9, "r²SCAN": -53.4, "PBEsol": -54.6, "LDA": -44.7, "HSE06": -58.1, "RPA@r²SCAN": -38.0}, {"member": "n = 1 (Hf32O63)", "r²SCAN+rVV10": -33.7, "r²SCAN": -48.3, "PBEsol": -49.4, "LDA": -39.4, "HSE06": -53.0}, {"member": "n = 2 (Hf32O62)", "r²SCAN+rVV10": -30.2, "r²SCAN": -44.9, "PBEsol": -45.7, "LDA": -37.1, "HSE06": -49.7}], "agreement": {"margin": 2.0, "all methods": {"on_each_member's_sign": {"agree": 3, "disagree": 0}, "on_each_pair's_order": {"agree": 3, "disagree": 0}}, "r²SCAN against r²SCAN+rVV10": {"on_each_member's_sign": {"agree": 3, "disagree": 0}, "on_each_pair's_order": {"agree": 3, "disagree": 0}, "mean_difference": -14.6, "mean_absolute_difference_as_percent_of_the_mean_size": 42.6, "mean_absolute_difference_in_changes_between_members_as_percent_of_their_mean_size": 2.3}, "PBEsol against r²SCAN+rVV10": {"on_each_member's_sign": {"agree": 3, "disagree": 0}, "on_each_pair's_order": {"agree": 3, "disagree": 0}, "mean_difference": -15.6, "mean_absolute_difference_as_percent_of_the_mean_size": 45.6, "mean_absolute_difference_in_changes_between_members_as_percent_of_their_mean_size": 2.3}, "LDA against r²SCAN+rVV10": {"on_each_member's_sign": {"agree": 3, "disagree": 0}, "on_each_pair's_order": {"agree": 3, "disagree": 0}, "mean_difference": -6.13, "mean_absolute_difference_as_percent_of_the_mean_size": 17.9, "mean_absolute_difference_in_changes_between_members_as_percent_of_their_mean_size": 13.8}, "HSE06 against r²SCAN+rVV10": {"on_each_member's_sign": {"agree": 3, "disagree": 0}, "on_each_pair's_order": {"agree": 3, "disagree": 0}, "mean_difference": -19.3, "mean_absolute_difference_as_percent_of_the_mean_size": 56.4, "mean_absolute_difference_in_changes_between_members_as_percent_of_their_mean_size": 3.4}}}, {"quantity": "the tetragonal (P4₂/nmc) phase's energy over that of the polar phase in the film's named orientation, in meV per formula unit", "methods_and_checks": ["DFT, from structures that the learned potential PET-MAD proposed. Each semilocal functional has its own relaxations, and any other method is a single point on those of r²SCAN+rVV10. A film is a bulk cell, strained from its own composition's stress-free polar phase. This phase takes its lowest orientation on that plane in r²SCAN+rVV10, while the polar one that it's set against isn't turned. The other methods mostly keep that orientation, which needn't be their lowest. The nearest checks against measurements follow, for r²SCAN+rVV10. The tetragonal phase's energy over the monoclinic's at 0 K, against the heats of that change in hot HfO2 and ZrO2: 28% too high on 2 values (mark 30%); the change is 98% off. This missed our marks. Whether the dopants with which one lab found a high remanent polarisation (Y, La, Sr, Ba, Nd, Sm and Er) favour polar over monoclinic HfO2, at 6.25%, more than those with a low one (Al, Ga, In, Mg, Co and Ni): 42 of 42 pairs go the right way. This met our marks. The order within either group wasn't tested. Which way HfO2's phases move with more Y, Sr, Ba, Mg or Ce, against experiment: 5 of 6 go the right way. This met our marks. The wrong one is Mg's."], "members": [{"member": "n = 0 (Hf32O64)", "r²SCAN+rVV10": 85.8, "r²SCAN": 85.9, "PBEsol": 80.2, "LDA": 76.8, "HSE06": 81.2, "RPA@r²SCAN": 83.0}, {"member": "n = 1 (Hf32O63)", "r²SCAN+rVV10": 82.5, "r²SCAN": 82.4, "PBEsol": 78.1, "LDA": 74.7, "HSE06": 77.6}, {"member": "n = 2 (Hf32O62)", "note": "Its own record lists a doubt. Of the Hf and Zr that could have eight bonds in the tetragonal cell, fewer keep them in r²SCAN (0%) and PBEsol (0%) than in r²SCAN+rVV10 (100%). So that cell has distorted there, and part of the difference between the functionals is one of structure.", "r²SCAN+rVV10": 78.4, "PBEsol": 62.2, "LDA": 71.1, "HSE06": 73.1}]}, {"quantity": "the best-oriented polar phase's energy over that of the polar phase in the film's named orientation, in meV per formula unit", "methods_and_checks": ["DFT, from structures that the learned potential PET-MAD proposed. Each semilocal functional has its own relaxations, and any other method is a single point on those of r²SCAN+rVV10. A film is a bulk cell, strained from its own composition's stress-free polar phase. This phase takes its lowest orientation on that plane in r²SCAN+rVV10, while the polar one that it's set against isn't turned. The other methods mostly keep that orientation, which needn't be their lowest. The nearest checks against measurements follow, for r²SCAN+rVV10. The tetragonal phase's energy over the monoclinic's at 0 K, against the heats of that change in hot HfO2 and ZrO2: 28% too high on 2 values (mark 30%); the change is 98% off. This missed our marks. Whether the dopants with which one lab found a high remanent polarisation (Y, La, Sr, Ba, Nd, Sm and Er) favour polar over monoclinic HfO2, at 6.25%, more than those with a low one (Al, Ga, In, Mg, Co and Ni): 42 of 42 pairs go the right way. This met our marks. The order within either group wasn't tested. Which way HfO2's phases move with more Y, Sr, Ba, Mg or Ce, against experiment: 5 of 6 go the right way. This met our marks. The wrong one is Mg's."], "members": [{"member": "n = 0 (Hf32O64)", "r²SCAN+rVV10": 0.0, "r²SCAN": 0.0, "PBEsol": 0.0, "LDA": 0.0, "HSE06": 0.0, "RPA@r²SCAN": 0.0}, {"member": "n = 1 (Hf32O63)", "r²SCAN+rVV10": 0.0, "r²SCAN": 0.0, "PBEsol": 0.0, "LDA": 0.0, "HSE06": 0.0}, {"member": "n = 2 (Hf32O62)", "r²SCAN+rVV10": 0.0, "r²SCAN": 0.0, "PBEsol": 0.0, "LDA": 0.0, "HSE06": 0.0}], "agreement": {"margin": 2.0, "all methods": {"on_each_member's_sign": {"agree": 0, "disagree": 0, "too_close_to_tell": 3}, "on_each_pair's_order": {"agree": 0, "disagree": 0, "too_close_to_tell": 3}}, "r²SCAN against r²SCAN+rVV10": {"on_each_member's_sign": {"agree": 0, "disagree": 0, "too_close_to_tell": 3}, "on_each_pair's_order": {"agree": 0, "disagree": 0, "too_close_to_tell": 3}, "mean_difference": 0.0, "mean_absolute_difference_as_percent_of_the_mean_size": null, "mean_absolute_difference_in_changes_between_members_as_percent_of_their_mean_size": null}, "PBEsol against r²SCAN+rVV10": {"on_each_member's_sign": {"agree": 0, "disagree": 0, "too_close_to_tell": 3}, "on_each_pair's_order": {"agree": 0, "disagree": 0, "too_close_to_tell": 3}, "mean_difference": 0.0, "mean_absolute_difference_as_percent_of_the_mean_size": null, "mean_absolute_difference_in_changes_between_members_as_percent_of_their_mean_size": null}, "LDA against r²SCAN+rVV10": {"on_each_member's_sign": {"agree": 0, "disagree": 0, "too_close_to_tell": 3}, "on_each_pair's_order": {"agree": 0, "disagree": 0, "too_close_to_tell": 3}, "mean_difference": 0.0, "mean_absolute_difference_as_percent_of_the_mean_size": null, "mean_absolute_difference_in_changes_between_members_as_percent_of_their_mean_size": null}, "HSE06 against r²SCAN+rVV10": {"on_each_member's_sign": {"agree": 0, "disagree": 0, "too_close_to_tell": 3}, "on_each_pair's_order": {"agree": 0, "disagree": 0, "too_close_to_tell": 3}, "mean_difference": 0.0, "mean_absolute_difference_as_percent_of_the_mean_size": null, "mean_absolute_difference_in_changes_between_members_as_percent_of_their_mean_size": null}}}, {"quantity": "the polar phase's gap, in eV", "methods_and_checks": ["DFT, from structures that the learned potential PET-MAD proposed. Each semilocal functional has its own relaxations, and any other method is a single point on those of r²SCAN+rVV10. A film is a bulk cell, strained from its own composition's stress-free polar phase. The gap counts a defect's level. The nearest checks against measurements follow. The HSE06 gap, against a film of Hf0.5Zr0.5O2: 6% too high on 1 value (mark 10%). This met our marks."], "members": [{"member": "n = 0 (Hf32O64)", "r²SCAN+rVV10": 4.97, "r²SCAN": 4.98, "PBEsol": 4.38, "LDA": 4.37, "HSE06": 6.14, "G₀W₀@r²SCAN": 6.47}, {"member": "n = 1 (Hf32O63)", "r²SCAN+rVV10": 2.09, "r²SCAN": 2.08, "PBEsol": 1.72, "LDA": 1.67, "HSE06": 2.75}, {"member": "n = 2 (Hf32O62)", "r²SCAN+rVV10": 1.59, "r²SCAN": 1.58, "PBEsol": 1.3, "LDA": 1.28, "HSE06": 2.17}], "agreement": {"margin": 0.03, "all methods": {"on_each_member's_sign": {"agree": 3, "disagree": 0}, "on_each_pair's_order": {"agree": 3, "disagree": 0}}, "r²SCAN against r²SCAN+rVV10": {"on_each_member's_sign": {"agree": 3, "disagree": 0}, "on_each_pair's_order": {"agree": 3, "disagree": 0}, "mean_difference": -0.00333, "mean_absolute_difference_as_percent_of_the_mean_size": 0.3, "mean_absolute_difference_in_changes_between_members_as_percent_of_their_mean_size": 0.6}, "PBEsol against r²SCAN+rVV10": {"on_each_member's_sign": {"agree": 3, "disagree": 0}, "on_each_pair's_order": {"agree": 3, "disagree": 0}, "mean_difference": -0.417, "mean_absolute_difference_as_percent_of_the_mean_size": 14.5, "mean_absolute_difference_in_changes_between_members_as_percent_of_their_mean_size": 8.9}, "LDA against r²SCAN+rVV10": {"on_each_member's_sign": {"agree": 3, "disagree": 0}, "on_each_pair's_order": {"agree": 3, "disagree": 0}, "mean_difference": -0.443, "mean_absolute_difference_as_percent_of_the_mean_size": 15.4, "mean_absolute_difference_in_changes_between_members_as_percent_of_their_mean_size": 8.6}, "HSE06 against r²SCAN+rVV10": {"on_each_member's_sign": {"agree": 3, "disagree": 0}, "on_each_pair's_order": {"agree": 3, "disagree": 0}, "mean_difference": 0.803, "mean_absolute_difference_as_percent_of_the_mean_size": 27.9, "mean_absolute_difference_in_changes_between_members_as_percent_of_their_mean_size": 17.5}}}, {"quantity": "the barrier to uniform reversal by the tetragonal structure, in meV per formula unit", "methods_and_checks": ["DFT, from structures that the learned potential PET-MAD proposed. Each semilocal functional has its own relaxations, and any other method is a single point on those of r²SCAN+rVV10. A film is a bulk cell, strained from its own composition's stress-free polar phase. A barrier is its top over the starting state, so it leaves out the larger climb from any lower structure on the way. Barriers have no measured values. The nearest checks against measurements follow, for r²SCAN+rVV10. The steepest slope of a uniform reversal's energy against its polarisation, on the route where it's least, against the coercive fields along c of (111) HfO2 films with Ce, Y or Zr: 7.7 times as large on 5 values (mark 50%). This missed our marks. Films switch by nuclei and moving walls."], "members": [{"member": "n = 0 (Hf32O64)", "r²SCAN+rVV10": 88.6, "r²SCAN": 87.1, "PBEsol": 82.9, "LDA": 83.2, "HSE06": 83.3, "RPA@r²SCAN": 88.2}, {"member": "n = 1 (Hf32O63)", "note": "Its own record lists a doubt. In r²SCAN the band by the tetragonal structure settled on another way than in r²SCAN+rVV10, so its top (83.2 meV per formula unit) isn't counted as this route's barrier.", "r²SCAN+rVV10": 85.9, "PBEsol": 81.3, "LDA": 81.6, "HSE06": 80.1}, {"member": "n = 2 (Hf32O62)", "note": "Its own record lists a doubt. In r²SCAN the band by the tetragonal structure settled on another way than in r²SCAN+rVV10, so its top (79.1 meV per formula unit) isn't counted as this route's barrier.", "r²SCAN+rVV10": 82.9, "PBEsol": 78.8, "LDA": 79.4, "HSE06": 76.5}], "agreement": {"margin": 2.0, "all methods": {"on_each_member's_sign": {"agree": 3, "disagree": 0}, "on_each_pair's_order": {"agree": 2, "disagree": 0, "too_close_to_tell": 1}}, "PBEsol against r²SCAN+rVV10": {"on_each_member's_sign": {"agree": 3, "disagree": 0}, "on_each_pair's_order": {"agree": 2, "disagree": 0, "too_close_to_tell": 1}, "mean_difference": -4.8, "mean_absolute_difference_as_percent_of_the_mean_size": 5.6, "mean_absolute_difference_in_changes_between_members_as_percent_of_their_mean_size": 28.1}, "LDA against r²SCAN+rVV10": {"on_each_member's_sign": {"agree": 3, "disagree": 0}, "on_each_pair's_order": {"agree": 2, "disagree": 0, "too_close_to_tell": 1}, "mean_difference": -4.4, "mean_absolute_difference_as_percent_of_the_mean_size": 5.1, "mean_absolute_difference_in_changes_between_members_as_percent_of_their_mean_size": 33.3}, "HSE06 against r²SCAN+rVV10": {"on_each_member's_sign": {"agree": 3, "disagree": 0}, "on_each_pair's_order": {"agree": 3, "disagree": 0}, "mean_difference": -5.83, "mean_absolute_difference_as_percent_of_the_mean_size": 6.8, "mean_absolute_difference_in_changes_between_members_as_percent_of_their_mean_size": 19.3}}}, {"quantity": "the barrier to uniform reversal across the cation planes, in meV per formula unit", "methods_and_checks": ["DFT, from structures that the learned potential PET-MAD proposed. Each semilocal functional has its own relaxations, and any other method is a single point on those of r²SCAN+rVV10. A film is a bulk cell, strained from its own composition's stress-free polar phase. A barrier is its top over the starting state, so it leaves out the larger climb from any lower structure on the way. Barriers have no measured values. The nearest checks against measurements follow, for r²SCAN+rVV10. The steepest slope of a uniform reversal's energy against its polarisation, on the route where it's least, against the coercive fields along c of (111) HfO2 films with Ce, Y or Zr: 7.7 times as large on 5 values (mark 50%). This missed our marks. Films switch by nuclei and moving walls."], "members": [{"member": "n = 0 (Hf32O64)", "r²SCAN+rVV10": 169.9, "r²SCAN": 184.3, "PBEsol": 172.6, "LDA": 168.7, "HSE06": 202.0, "RPA@r²SCAN": 181.5}, {"member": "n = 1 (Hf32O63)", "r²SCAN+rVV10": 160.3, "r²SCAN": 176.1, "PBEsol": 160.9, "LDA": 153.7, "HSE06": 193.4}, {"member": "n = 2 (Hf32O62)", "r²SCAN+rVV10": 148.1, "r²SCAN": 164.8, "PBEsol": 148.5, "LDA": 139.6, "HSE06": 183.2}], "agreement": {"margin": 2.0, "all methods": {"on_each_member's_sign": {"agree": 3, "disagree": 0}, "on_each_pair's_order": {"agree": 3, "disagree": 0}}, "r²SCAN against r²SCAN+rVV10": {"on_each_member's_sign": {"agree": 3, "disagree": 0}, "on_each_pair's_order": {"agree": 3, "disagree": 0}, "mean_difference": 15.6, "mean_absolute_difference_as_percent_of_the_mean_size": 9.8, "mean_absolute_difference_in_changes_between_members_as_percent_of_their_mean_size": 10.6}, "PBEsol against r²SCAN+rVV10": {"on_each_member's_sign": {"agree": 3, "disagree": 0}, "on_each_pair's_order": {"agree": 3, "disagree": 0}, "mean_difference": 1.23, "mean_absolute_difference_as_percent_of_the_mean_size": 0.8, "mean_absolute_difference_in_changes_between_members_as_percent_of_their_mean_size": 10.6}, "LDA against r²SCAN+rVV10": {"on_each_member's_sign": {"agree": 3, "disagree": 0}, "on_each_pair's_order": {"agree": 3, "disagree": 0}, "mean_difference": -5.43, "mean_absolute_difference_as_percent_of_the_mean_size": 3.4, "mean_absolute_difference_in_changes_between_members_as_percent_of_their_mean_size": 33.5}, "HSE06 against r²SCAN+rVV10": {"on_each_member's_sign": {"agree": 3, "disagree": 0}, "on_each_pair's_order": {"agree": 3, "disagree": 0}, "mean_difference": 33.4, "mean_absolute_difference_as_percent_of_the_mean_size": 21.0, "mean_absolute_difference_in_changes_between_members_as_percent_of_their_mean_size": 13.8}}}, {"quantity": "the barrier on the lowest free path found, in meV per formula unit", "methods_and_checks": ["DFT, from structures that the learned potential PET-MAD proposed. Each semilocal functional has its own relaxations, and any other method is a single point on those of r²SCAN+rVV10. A film is a bulk cell, strained from its own composition's stress-free polar phase. A barrier is its top over the starting state, so it leaves out the larger climb from any lower structure on the way. On a free path the rows of atoms needn't reverse in step, so its barrier depends on the cell's size. The main method is r²SCAN+rVV10. The other methods have only the saddle that is highest in the main one. Barriers have no measured values. The nearest checks against measurements follow, for r²SCAN+rVV10. The steepest slope of a uniform reversal's energy against its polarisation, on the route where it's least, against the coercive fields along c of (111) HfO2 films with Ce, Y or Zr: 7.7 times as large on 5 values (mark 50%). This missed our marks. Films switch by nuclei and moving walls."], "members": [{"member": "n = 0 (Hf32O64)", "r²SCAN+rVV10": 38.2, "r²SCAN": 38.5, "PBEsol": 34.8, "LDA": 37.0, "HSE06": 40.7}, {"member": "n = 1 (Hf32O63)", "r²SCAN+rVV10": 37.9, "r²SCAN": 38.7, "PBEsol": 34.5, "LDA": 36.1, "HSE06": 41.1}, {"member": "n = 2 (Hf32O62)", "r²SCAN+rVV10": 39.6, "r²SCAN": 40.4, "PBEsol": 36.5, "LDA": 38.1, "HSE06": 43.2}], "agreement": {"margin": 2.0, "all methods": {"on_each_member's_sign": {"agree": 3, "disagree": 0}, "on_each_pair's_order": {"agree": 0, "disagree": 0, "too_close_to_tell": 3}}, "r²SCAN against r²SCAN+rVV10": {"on_each_member's_sign": {"agree": 3, "disagree": 0}, "on_each_pair's_order": {"agree": 0, "disagree": 0, "too_close_to_tell": 3}, "mean_difference": 0.633, "mean_absolute_difference_as_percent_of_the_mean_size": 1.6, "mean_absolute_difference_in_changes_between_members_as_percent_of_their_mean_size": null}, "PBEsol against r²SCAN+rVV10": {"on_each_member's_sign": {"agree": 3, "disagree": 0}, "on_each_pair's_order": {"agree": 0, "disagree": 0, "too_close_to_tell": 3}, "mean_difference": -3.3, "mean_absolute_difference_as_percent_of_the_mean_size": 8.6, "mean_absolute_difference_in_changes_between_members_as_percent_of_their_mean_size": null}, "LDA against r²SCAN+rVV10": {"on_each_member's_sign": {"agree": 3, "disagree": 0}, "on_each_pair's_order": {"agree": 0, "disagree": 0, "too_close_to_tell": 3}, "mean_difference": -1.5, "mean_absolute_difference_as_percent_of_the_mean_size": 3.9, "mean_absolute_difference_in_changes_between_members_as_percent_of_their_mean_size": null}, "HSE06 against r²SCAN+rVV10": {"on_each_member's_sign": {"agree": 3, "disagree": 0}, "on_each_pair's_order": {"agree": 0, "disagree": 0, "too_close_to_tell": 3}, "mean_difference": 3.1, "mean_absolute_difference_as_percent_of_the_mean_size": 8.0, "mean_absolute_difference_in_changes_between_members_as_percent_of_their_mean_size": null}}}, {"quantity": "the polarisation that reverses by the tetragonal structure, in μC/cm²", "methods_and_checks": ["DFT, from structures that the learned potential PET-MAD proposed. Each semilocal functional has its own relaxations, and any other method is a single point on those of r²SCAN+rVV10. A film is a bulk cell, strained from its own composition's stress-free polar phase. The nearest checks against measurements follow, for r²SCAN+rVV10. The polarisation by the tetragonal route, against spontaneous ones inferred from Y-doped HfO2 films: 12% off on 3 values (mark 20%). This met our marks. That polarisation, against √3 times the remanent one of (111) HfO2 films with Ce, Y or Zr: 2.1 times as large on 5 values (mark 20%); the changes are 46% off; 2 of 2 go the right way. This missed our marks. A remanent value counts only the part of a film that is polar and switches."], "members": [{"member": "n = 0 (Hf32O64)", "r²SCAN+rVV10": 54.0, "r²SCAN": 52.1, "PBEsol": 54.4, "LDA": 56.8}, {"member": "n = 1 (Hf32O63)", "r²SCAN+rVV10": 54.6, "r²SCAN": 52.7, "PBEsol": 55.1, "LDA": 57.6}, {"member": "n = 2 (Hf32O62)", "r²SCAN+rVV10": 55.2, "r²SCAN": 53.2, "PBEsol": 55.8, "LDA": 58.3}], "agreement": {"margin": 0.3, "all methods": {"on_each_member's_sign": {"agree": 3, "disagree": 0}, "on_each_pair's_order": {"agree": 3, "disagree": 0}}, "r²SCAN against r²SCAN+rVV10": {"on_each_member's_sign": {"agree": 3, "disagree": 0}, "on_each_pair's_order": {"agree": 3, "disagree": 0}, "mean_difference": -1.93, "mean_absolute_difference_as_percent_of_the_mean_size": 3.5, "mean_absolute_difference_in_changes_between_members_as_percent_of_their_mean_size": 8.3}, "PBEsol against r²SCAN+rVV10": {"on_each_member's_sign": {"agree": 3, "disagree": 0}, "on_each_pair's_order": {"agree": 3, "disagree": 0}, "mean_difference": 0.5, "mean_absolute_difference_as_percent_of_the_mean_size": 0.9, "mean_absolute_difference_in_changes_between_members_as_percent_of_their_mean_size": 16.7}, "LDA against r²SCAN+rVV10": {"on_each_member's_sign": {"agree": 3, "disagree": 0}, "on_each_pair's_order": {"agree": 3, "disagree": 0}, "mean_difference": 2.97, "mean_absolute_difference_as_percent_of_the_mean_size": 5.4, "mean_absolute_difference_in_changes_between_members_as_percent_of_their_mean_size": 25.0}}}, {"quantity": "the polarisation that reverses across the cation planes, in μC/cm²", "methods_and_checks": ["DFT, from structures that the learned potential PET-MAD proposed. Each semilocal functional has its own relaxations, and any other method is a single point on those of r²SCAN+rVV10. A film is a bulk cell, strained from its own composition's stress-free polar phase. The nearest checks against measurements follow, for r²SCAN+rVV10. The polarisation by the tetragonal route, against spontaneous ones inferred from Y-doped HfO2 films: 12% off on 3 values (mark 20%). This met our marks. That polarisation, against √3 times the remanent one of (111) HfO2 films with Ce, Y or Zr: 2.1 times as large on 5 values (mark 20%); the changes are 46% off; 2 of 2 go the right way. This missed our marks. A remanent value counts only the part of a film that is polar and switches."], "members": [{"member": "n = 0 (Hf32O64)", "r²SCAN+rVV10": 68.1, "r²SCAN": 69.3, "PBEsol": 67.7, "LDA": 67.4}, {"member": "n = 1 (Hf32O63)", "r²SCAN+rVV10": 67.5, "r²SCAN": 68.8, "PBEsol": 67.1}, {"member": "n = 2 (Hf32O62)", "r²SCAN+rVV10": 66.9, "r²SCAN": 68.3, "PBEsol": 66.5, "LDA": 66.0}]}]}